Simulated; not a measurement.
{"formula": "RhAu2Zn3", "space_group": "P4/mmm", "property": "surface energy and work function", "of": {"face": "(0 0 1)", "terminations": ["Zn, with Rh at 1.44 Å beneath it as cut", "Au, with Zn at 1.73 Å and Au at 3.46 Å beneath it as cut"]}, "method": {"name": "r²SCAN on a slab", "program": "dft", "known_error": "In our r²SCAN tests, work functions were 0.2 eV too low on average and up to 0.7 (37 faces of 16 crystals), and five elements' mean surface energies within 21% of measurement; compounds' are untested."}, "notes": ["The surface stress is rough: in our test on one face of a metal, it went from 0.8 to 1.9 N/m with the mesh and the thickness.", "The cut breaks 43.9 Au–Zn (2.74 Å) bonds per nm², for the two new faces together.", "The slab's two sides differ, so its energy and stress are their means, and any pair of numbers is in the order of the terminations.", "The slab is bare and stoichiometric. A learned potential (PET-OMat) chose its cut and starting positions, from which r²SCAN relaxed it, with its middle held. A reconstruction may have been missed, and no other thickness was tried.", "The values leave out spin–orbit coupling."], "structure": {"cell": {"a": 3.019, "c": 9.761}, "sites": [["Rh", "1a", 0, 0, 0], ["Au", "2g", 0, 0, 0.323], ["Zn", "1d", 0.5, 0.5, 0.5], ["Zn", "2h", 0.5, 0.5, 0.1478]], "relaxed_in": "r²SCAN", "starting_structure": "a calculated one from the Alexandria database", "slab": {"atoms": 12, "thickness_A": 19.5, "surface_cell": {"a": 3.02, "b": 3.02, "gamma": 90.0}}}, "values": {"mean_surface_energy_J_per_m2": 0.99, "work_function_eV": [3.62, 4.77], "mean_tensile_surface_stress_averaged_over_directions_N_per_m": 1.1, "outer_atoms_move_out_from_slab_middle_A": [{"Zn": -0.08}, {"Au": -0.16}]}, "ground_state": {"method": "r²SCAN", "program": "dft", "energy_above_hull_meV_per_atom": 27, "magnetic_order": "none"}, "notes_on_the_results": {"notes": ["Another cut of this face gives 1.15 J/m²."]}, "run_times": {"this_property": ["The learned potential PET-OMat, first guess at the structure, which DFT may not use (6 atoms): 10 s on 4 vCPUs (AMD EPYC).", "The learned potential PET-OMat, screening and relaxations of candidate slabs, 3 runs (at most 112 atoms): from 48 s (1 face) to 3.2 min (14 faces) on 16 vCPUs (Intel Xeon), summing to 5.2 min.", "r²SCAN relaxation in a fixed cell, 5 runs (cell with vacuum): from 16 s (12 atoms, 144 k-points, 3 steps) to 2.8 min (30 atoms, 48 k-points, 10 steps) on 16 vCPUs (Intel Xeon), summing to 6.8 min.", "r²SCAN single point, 4 runs: from 18 s (6 atoms, 2,268 k-points) to 66 s (6 atoms, 2,484 k-points) on 4 vCPUs (Intel Xeon), summing to 3.3 min.", "r²SCAN single point, 6 runs: from 18 s (12 atoms, 1,134 k-points) to 2.1 min (60 atoms, 54 k-points, cell with vacuum) on 16 vCPUs (Intel Xeon), summing to 6.2 min.", "Together these used 5.1 vCPU-hours.", "These runs were for 5 cuts of its faces together."]}}